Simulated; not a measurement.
{"formula": "Ca(VO)2(PO4)2", "space_group": "Fdd2", "property": "lattice thermal conductivity", "of": {"temperature_K": 600}, "method": {"name": "the phonons' Boltzmann equation with three-phonon, four-phonon and isotope scattering but none by spins, and wave-like tunnelling between branches, on forces from r²SCAN+U", "program": "The DFT code, phono3py 4.13 and FourPhonon 1.3, with our own scripts for the force constants", "known_error": "In our test of r²SCAN near 300 K on 7 crystals with such strongly damped phonons, it was typically a factor of 1.4 from the measured value, and mostly too low. None of those was a metal or a magnet, or held hydrogen."}, "notes": ["The conductivity is a mean over directions, for the perfect lattice as it is at 0 K, whether or not that survives to this temperature.", "The force constants were fitted to the forces in 70 randomly displaced supercells, with Born charges found by perturbation theory with PBEsol+U, on the crystal as relaxed in that, with a U of 2.4 eV on V.", "The forces are those of the ferromagnetic state that was calculated, at 0 K. Heat that the spins carry is left out, and so is their scattering of phonons. That scattering would lower the lattice's part, above all where the spins are disordered. In our test at 300 K, MnF₂, MnO and MnTe, and NiO and Fe₂O₃ with a U, came out at 0.7 to 1.4 times their measured conductivities, but Cr₂O₃ at 3.4 times.", "The strongest bonds set the cubic forces' share, which says little of a loosely held atom.", "The carriers' medians are weighted by the heat that each mode carries, and that of the free path needn't be the product of the other two. These medians follow whichever modes still carry the heat, so more scattering can raise them.", "Branches are counted from the lowest at each wavevector.", "The phonons' mesh has 180 wavevectors, and a listed mode's share of the heat is that of all its equivalent wavevectors together. The modes nearest Γ also stand for the longer waves that the mesh misses, so their shares, and those of the lowest frequencies, depend on the mesh. The four-phonon rates are sampled at random, so the lifetime and share of a mode that is scattered mostly that way can be far off.", "Tunnelling between branches is in the conductivity, and is left out of the shares of the heat and of the medians.", "An element's sites are numbered in the order in which the structure lists them.", "The heat capacity and the diffusivity too are the vibrations' alone.", "Wavevectors q are in the reciprocal axes of the conventional cell.", "The remaining notes are on the crystal's structure and ground state.", "r²SCAN+U can choose the wrong magnetic order, or give one to a crystal that really has none.", "A U can give moments to a compound with one d electron that really has none, as it does the metal SrVO₃, and VO₂, whose ions really pair."], "caution": "Some of these results are doubtful; see the notes after them.", "values": {"conductivity_W_per_m_K": 2.3, "conductivity_by_axis_W_per_m_K": {"a": 2.1, "b": 1.9, "c": 2.8}, "isotopically_pure_conductivity_W_per_m_K": 2.3, "conductivity_in_100_nm_grains_W_per_m_K": 2.0, "conductivity_by_axis_within_one_100_nm_grain_W_per_m_K": {"a": 1.9, "b": 1.7, "c": 2.5}, "frequency_below_which_heat_is_carried_in_100_nm_grains_cm-1": {"50%": 84, "90%": 856}, "percent_of_heat_by_the_lowest_three_branches_in_100_nm_grains": 57, "lattice_thermal_diffusivity_mm2_per_s": 0.7, "isochoric_heat_capacity_MJ_per_m3_K": 3.25, "heat_carriers": {"median_free_path_nm": 9.1, "median_speed_km_per_s": 3.9, "median_lifetime_ps": 2.3, "percent_of_heat_capacity_that_carries_half_the_heat": 0.4}, "frequency_below_which_heat_is_carried_cm-1": {"50%": 76, "90%": 819}, "percent_of_heat_by_frequency_cm-1": {"0 to 100": 63, "100 to 200": 15, "200 to 300": 6, "300 to 400": 3, "400 to 500": 2, "500 to 600": 1, "600 to 700": 0, "700 to 800": 0, "800 to 900": 5, "900 to 1000": 4, "over 1000": 2}, "percent_of_heat_by_branch": {"1": 29, "2": 18, "3": 16, "4": 1, "5": 1, "6": 1, "7 to 90": 33}, "modes_that_carry_the_most_heat": [{"branch": 3, "at": "q = (0, 0, 1/5)", "equivalent_wavevectors": 2, "frequency_cm-1": 76, "speed_km_per_s": 7.8, "lifetime_ps": 5.1, "percent_of_heat": 6.1}, {"branch": 1, "at": "q = (0, 0, 1/5)", "equivalent_wavevectors": 2, "frequency_cm-1": 40, "speed_km_per_s": 4.4, "lifetime_ps": 13, "percent_of_heat": 4.9}, {"branch": 1, "at": "q = (0, 1/3, 0)", "equivalent_wavevectors": 2, "frequency_cm-1": 31, "speed_km_per_s": 4.3, "lifetime_ps": 20, "percent_of_heat": 4.8}, {"branch": 1, "at": "q = (1/3, 0, 0)", "equivalent_wavevectors": 2, "frequency_cm-1": 44, "speed_km_per_s": 4.4, "lifetime_ps": 9.7, "percent_of_heat": 3.9}, {"branch": 1, "at": "q = (1/3, 1/3, 1/5)", "equivalent_wavevectors": 8, "frequency_cm-1": 58, "speed_km_per_s": 3.8, "lifetime_ps": 4.6, "percent_of_heat": 3.8}, {"branch": 3, "at": "q = (1/3, 0, 0)", "equivalent_wavevectors": 2, "frequency_cm-1": 63, "speed_km_per_s": 6.3, "lifetime_ps": 4.0, "percent_of_heat": 3.3}, {"branch": 2, "at": "q = (0, 1/3, 0)", "equivalent_wavevectors": 2, "frequency_cm-1": 32, "speed_km_per_s": 4.2, "lifetime_ps": 14, "percent_of_heat": 3.3}, {"branch": 1, "at": "q = (1/3, 0, 1/5)", "equivalent_wavevectors": 4, "frequency_cm-1": 49, "speed_km_per_s": 3.3, "lifetime_ps": 6.8, "percent_of_heat": 2.5}], "heat_capacity_weighted_anharmonic_linewidth_percent_of_frequency": 4.9, "cubic_forces_at_classical_thermal_displacements_percent_of_harmonic": 19, "four_phonon_percent_of_heat_carrying_phonons_scattering": 25, "tunnelling_percent_of_conductivity": 40}, "structure": {"cell": {"a": 11.671, "b": 15.824, "c": 7.207}, "sites": [["Ca", "8a", 0, 0, 0], ["V", "16b", 0.1112, 0.1186, 0.6063], ["P", "16b", 0.0004, 0.2077, 0.9951], ["O", "16b", 0.0006, 0.0831, 0.493], ["O", "16b", 0.0116, 0.1481, 0.8286], ["O", "16b", 0.0137, 0.3493, 0.6661], ["O", "16b", 0.1049, 0.2338, 0.4774], ["O", "16b", 0.108, 0.264, 0.012]], "relaxed_in": "r²SCAN+U (U = 1 eV on V)", "starting_structure": "a measured one from the Crystallography Open Database"}, "ground_state": {"method": "r²SCAN+U", "program": "dft", "energy_above_hull_meV_per_atom": 0, "magnetic_order": "ferromagnetic", "kind_of_order_is_decided_in_this_method": false}, "notes_on_the_results": {"notes": ["The conductivity would be 27% higher without four-phonon scattering, and 2% higher in the relaxation-time approximation.", "Our own correction for the longest sound waves, which phono3py's mesh samples poorly, gives 12% of the conductivity.", "The grains' walls are taken to scatter every phonon. The conductivity in grains includes 0.89 W/(m K) of tunnelling, which was calculated again with the walls' scattering added to the modes' widths. The values by axis within one grain include tunnelling.", "Tunnelling isn't calculated again for the mean values without four-phonon scattering and with one isotope of each element, but is held at 0.89 W/(m K).", "By the fitted force constants, the lowest optical mode at Γ is 96 cm⁻¹, with 64% of its kinetic energy on O (25% on O2 and 25% on O3) and 27% on V; and the lowest mode of the waves that double the cell, at the zone-boundary point q = (0, 1, 0), is 70 cm⁻¹, with 49% of its kinetic energy on O (13% on O2 and 13% on O3), 25% on V and 18% on Ca. A mode can be low because its atoms are heavy, so these shares needn't show which atom is held most loosely.", "At 600 K its phonons are strongly damped. Heat then also shifts their frequencies, which is left out, and can change the value by a third or more.", "A separate calculation of its harmonic spectrum, by frozen waves, found no imaginary mode at its own wavevectors.", "The remaining notes are on the crystal's structure and ground state.", "The magnetic order is undecided, since the lowest states are too close to rank with confidence.", "The gap depends on the order: in r²SCAN+U and on the same k-points, another state, with opposed spins and no net moment, has a gap that is 0.09 eV wider."]}, "run_times": {"this_property": ["Drawing of randomly displaced supercells: 3 s on 4 vCPUs (AMD EPYC).", "r²SCAN+U single point, 74 runs (spin-polarised): from 33 s (90 atoms, 6 k-points) to 3.4 min (150 atoms, 12 k-points) on 16 vCPUs, summing to 98 min.", "PBEsol+U single point, 2 runs (30 atoms, 32 k-points, spin-polarised): 29 to 41 s each on 4 vCPUs (AMD EPYC).", "PBEsol+U single point (30 atoms, 135 k-points, spin-polarised): 30 s on 16 vCPUs (AMD EPYC).", "PBEsol+U search for the lowest filling of the orbitals (30 atoms, 12 k-points, spin-polarised, light settings): 22 s on 4 vCPUs (AMD EPYC).", "PBEsol+U relaxation (30 atoms, 32 k-points, spin-polarised, 6 steps): 22 s on 16 vCPUs (AMD EPYC).", "PBEsol+U single point with band energies, 3 runs (30 atoms, 135 k-points, spin-polarised): from 32 s (bands at 6 k-points) to 72 s (bands at 64 k-points) on 16 vCPUs (AMD EPYC), summing to 2.4 min.", "PBEsol+U DFPT permittivity and Born charges with their ground state (30 atoms, 48 k-points, 96-point k-mesh for the field's response in a reduced basis, spin-polarised): 6.3 min on 16 vCPUs (AMD EPYC).", "phono3py and FourPhonon, phonon Boltzmann transport with three-phonon scattering and randomly sampled four-phonon processes, after a fit of force constants to given forces (30 atoms, 180 three-phonon q-points): 14 min on 16 vCPUs (AMD EPYC).", "Together these used 32 vCPU-hours."]}}